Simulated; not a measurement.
{"formula": "RbTlSe", "space_group": "P3m1", "property": "relaxed structure and formation energy", "method": {"name": "r²SCAN+rVV10", "program": "our DFT code"}, "notes": ["A learned potential took the relaxation's first steps, and DFT finished it. No distortion of lower symmetry was looked for, except any that an order of spins or orbitals brings, so the crystal may be unstable against one.", "The values with spin–orbit coupling rest on a further run, with no atom moved. All the others leave it out. In our tests on six compounds, our DFT code and VASP differed by 0.01 eV per atom on average in the coupling's effect on the formation energy.", "The hull is built from a list of measured and predicted phases of these elements, in the same method. Most of those were relaxed by a learned potential and then loosely by DFT, which in a few left the potential's cell as it was.", "Without spin–orbit coupling, which lowers free atoms of Tl, Pb, Bi and Po, the cohesive energy is too high.", "The formation energy is relative to bcc Rb, hcp Tl and trigonal Se.", "The gap in r²SCAN+rVV10 is typically 20 to 30% too narrow, by our tests.", "With spin–orbit coupling a gap in r²SCAN+rVV10 is usually too narrow, so it needn't be nearer the real one than the gap without."], "values": {"formation_energy_eV_per_atom": -0.845, "energy_above_hull_meV_per_atom": 42, "cohesive_energy_eV_per_atom": 2.81, "band_gap_eV": 1.69, "gap_is_direct": false, "least_direct_gap_eV": 1.83, "density_g_per_cm3": 5.65, "volume_Å3_per_atom": 36.15, "magnetic_order": "none", "formation_energy_with_spin_orbit_eV_per_atom": -0.824, "band_gap_with_spin_orbit_eV": 1.5, "least_direct_gap_with_spin_orbit_eV": 1.65, "dimensions_of_bonding": 3, "is_polar": true, "nearest_neighbours_Å": {"Tl–Se": 2.97, "Rb–Se": 3.31}, "neighbours": {"Rb": "3 Se at 3.31 Å and 3 Tl at 3.75 Å", "Tl": "3 Se at 2.97 Å and 3 Rb at 3.75 Å", "Se": "3 Tl at 2.97 Å and 3 Rb at 3.31 Å"}, "lowest_mixture_of_other_formulas": [{"formula": "Rb9Tl2Se7", "space_group": "P2_1", "share_of_atoms": 0.545, "formation_energy_eV_per_atom": -1.138, "structure_is_by_analogy": true}, {"formula": "RbTl3Se2", "space_group": "C2/m", "share_of_atoms": 0.364, "formation_energy_eV_per_atom": -0.642, "structure_is_from": "Alexandria"}, {"formula": "Tl", "share_of_atoms": 0.091}], "energy_above_that_mixture_meV_per_atom": 10}, "structure": {"cell": {"a": 4.494, "c": 6.201}, "sites": [["Rb", "1a", 0, 0, 0], ["Tl", "1b", "1/3", "2/3", 0.4363], ["Se", "1c", "2/3", "1/3", 0.6678]], "relaxed_in": "r²SCAN+rVV10", "before_relaxation": {"source": "a calculated one, made by putting other elements into a structure from the Materials Project or the Crystallography Open Database and relaxing it with the learned potential PET-OMat", "space_group": "P3m1", "cell": {"a": 4.675, "c": 6.405}, "sites": [["Rb", "1a", 0, 0, 0], ["Tl", "1b", "1/3", "2/3", 0.4692], ["Se", "1c", "2/3", "1/3", 0.6915]]}}, "notes_on_the_results": {"notes": ["Through its 3 Se, Tl shares corners with 6 Tl (Tl–Se–Tl 99°). That count leaves out Rb.", "The crystal's strongest bonds, judged by their lengths, formed layers before its relaxation, and now form a three-dimensional network. A bond that joins them, Rb–Tl, has shortened from 4.04 to 3.75 Å.", "The crystal lies 42 meV per atom above another structure of this formula, one built by analogy in space group Pnma. That structure has a formation energy of −0.886 eV per atom and 34.9 Å³ per atom, and is listed with 12 atoms in its primitive cell. On its own mesh of k-points, that structure's gap is 1.7 eV in r²SCAN+rVV10.", "No moments survive from a start with parallel spins.", "The band gap is indirect, from a point near k = (0.07, 0.07, 0.5) to A. At their nearest, the two edges' k-points lie 0.19 Å⁻¹ apart. The least direct gap lies at a point near k = (0.02, 0.01, 0.5). Here k is in the reciprocal axes of the conventional cell."], "on_the_method": {"known_error": "On compounds with a large volume per atom in our tests, it missed measured formation enthalpies by 0.06 eV per atom and volumes by 1.7% on average. Its competing phases and elements may have used any of our builds. Put on one zero, their energies agreed within 0.13 meV per atom in nine of ten, but about one magnetic run in fifty ended in another state."}}, "run_times": {"relaxation_and_ground_state": ["Our DFT code, r²SCAN+rVV10 single point, 2 runs (3 atoms): 4 s (72 k-points) and 9 s (100 k-points, spin-polarised) on 4 vCPUs (Intel Xeon 6975P-C).", "Our DFT code, r²SCAN+rVV10 relaxation, 2 runs (3 atoms): 9 s (450 k-points, 5 steps) and 11 s (100 k-points, 6 steps) on 4 vCPUs (Intel Xeon 6975P-C).", "Our DFT code, r²SCAN+rVV10 single point with band energies, 4 runs (3 atoms, 100 k-points): from 3 s (bands at 28 k-points) to 10 s (bands at 30 k-points) on 4 vCPUs, summing to 24 s.", "Our DFT code, r²SCAN+rVV10+SOC single point with band energies, 2 runs (3 atoms, 72 k-points): 5 s (with a search for the band edges over many further k-points) and 12 s (bands at 11 k-points) on 4 vCPUs.", "Together these used 4.9 vCPU-minutes."]}}